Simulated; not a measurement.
{"formula": "Mg2Rh4AlSn", "space_group": "P4/mmm", "property": "optical response and colour of a metal", "method": {"name": "r²SCAN", "program": "dft", "known_error": "In our tests on 21 metals, its reflectance near 633 nm missed the measured one by 4 percentage points in the median, but by 19 to 28 in copper, TiN and AuAl₂, and in an earlier test by 38 in VN."}, "notes": ["The spectrum is that of independent particles, without local fields or spin–orbit coupling. The free electrons' damping isn't calculated, but taken as 0.1 eV. The transitions between bands are smeared by 0.1 eV, and their lifetimes, which would smooth peaks and dips, are left out.", "A reflectance is a flat surface's at normal incidence, and the colour is that of its mirror reflection in daylight. They and ε are means over polarisations. The film is free-standing and has that mean ε, and the sunlight is AM1.5G. The sphere is far smaller than the wavelength, and a value for a range is a mean over photon energy.", "The lowest plasmon is taken as the first energy at which ε₁ rises through zero with an ε₂ under 2, or under 5 if that zero is sharp. The strongest peak of energy loss can lie far higher. Over 8 eV ε₁ often grazes zero, so the plasmon can be many eV wide, and another zero could have counted. Its energy hasn't been tested against measurement."], "values": {"unscreened_plasma_energy_of_free_electrons_eV": 4.65, "least_unscreened_plasma_energy_over_polarisations_eV": 4.58, "polarisation_of_plasmon_and_onset": "none, as they are those of the mean ε", "lowest_plasmon_eV": 18.28, "interband_onset_eV": null, "reflectance_percent": {"450 nm": 47, "550 nm": 53, "633 nm": 53, "650 nm": 54}, "permittivity_at_633_nm": {"ε1": -0.72, "ε2": 19}, "interband_ε2": {"0.5 eV": 16, "0.75 eV": 19, "1 eV": 24, "1.25 eV": 26, "1.5 eV": 24, "2 eV": 18, "3 eV": 11, "5 eV": 8.7}, "plasmonic_quality_−ε1/ε2_at_633_nm": 0.04, "colour_CIELAB": {"L*": 78, "a*": -3, "b*": 5, "C*": 6}, "sunlight_absorbed_by_an_opaque_piece_percent": 45, "daylight_through_a_10_nm_film_percent": 26, "width_of_hyperbolic_range_eV": 0.0, "absorption_of_a_small_sphere_in_water_um2_per_um3": {"400 to 700 nm": 18, "700 to 1350 nm": 5.7}, "mean_interband_ε2_from_800_to_2500_nm": 22}, "structure": {"cell": {"a": 4.354, "c": 6.176}, "sites": [["Mg", "1a", 0, 0, 0], ["Mg", "1d", 0.5, 0.5, 0.5], ["Rh", "4i", 0, 0.5, 0.2585], ["Al", "1b", 0, 0, 0.5], ["Sn", "1c", 0.5, 0.5, 0]], "relaxed_in": "r²SCAN", "starting_structure": "a guess, made by putting other elements into a known structure and scaling its cell"}, "ground_state": {"method": "r²SCAN", "program": "dft", "energy_above_hull_meV_per_atom": 4, "magnetic_order": "none"}, "notes_on_the_results": {"notes": ["The free electrons' plasma energy is 4.65 eV (4.7 across c and 4.6 along c). The mean ε₁ first rises through zero at 0.90 eV, but with an ε₂ of 25 that is too damped to count as a plasmon. The lowest zero that is sharp, or has little loss, is the plasmon at 18.28 eV.", "Up to 8 eV, the mean ε₂ of the transitions between bands has local peaks of 26 at 1.2 eV and 9.1 at 5.1 eV. It is already over 1 at 0.3 eV, the lowest energy that is looked at, so no onset is given. A clear window, in which it stays under 1 just above the plasmon, is looked for only where the plasmon lies under 5 eV.", "Between 0.5 and 5 eV, a small sphere of it in water absorbs with its most prominent peak at 4.18 eV, where its cross-section for each volume is 57 μm² per μm³ and ε is −0.02 + 5.5i. The sphere's plasmon needs ε₁ near −3.5 and a small ε₂.", "From 5.68 eV to 6.02 eV, ε₁ is negative for one polarisation and positive for another, and that is the widest of several such stretches. But to count as hyperbolic it has to be larger in size than ε₂ in both, and no such range is 0.05 eV wide. Within that stretch it comes nearest at 5.93 eV, where ε is 0.26 + 5.3i across c and −0.26 + 5.5i along c."]}, "run_times": {"this_property": ["r²SCAN single point with independent-particle optics (8 atoms, 490 k-points, 245-point k-mesh for the optics, 111 bands, k·p interpolation between the k-points): 49 s on 4 vCPUs (AMD EPYC)."]}}